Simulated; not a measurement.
{"formula": "Li(O2)4", "space_group": "R-3m", "property": "band gap", "method": {"name": "HSE06, without phonons or spin–orbit coupling", "program": "dft", "known_error": "In our tests HSE06 and r²SCAN disagreed on which magnets are half-metals, as on Co₂MnSi and Co₂FeSi, and we have no test of one spin's gap against measurement."}, "notes": ["HSE06 exaggerates a metal's splitting of the spins, and can make a half-metal of one that really has no such gap, or no moments.", "The calculation keeps the crystal's symmetry, so it could miss a gap that needs orbitals or charges to order, or atoms to pair.", "The remaining notes are on the crystal's structure and ground state.", "r²SCAN+rVV10 can give a metal moments that are too large, or that the real one lacks, and can choose the wrong order."], "caution": "The crystal's structure or ground state is in some doubt; see the notes after the results.", "structure": {"cell": {"a": 5.662, "c": 11.282}, "sites": [["Li", "3a", 0, 0, 0], ["O", "6c", 0, 0, 0.4467], ["O", "18h", 0.1653, 0.8347, 0.7784]], "relaxed_in": "r²SCAN+rVV10", "starting_structure": "a calculated one from the Alexandria database"}, "values": {"band_gap_eV": 0.0, "gap_of_one_spin_eV": 4.04, "sizes_of_the_largest_moments_within_atomic_spheres_μB": {"O": 0.54}}, "ground_state": {"method": "r²SCAN+rVV10", "program": "dft", "energy_above_hull_meV_per_atom": 43, "band_gap_eV": 0.0, "magnetic_order": "ferrimagnetic"}, "notes_on_the_results": {"notes": ["The bands touch, cross or nearly do, so any gap is under 0.05 eV.", "The band edges aren't followed once the gap has closed, so how far the bands overlap or have crossed is unknown.", "It is a half-metal in HSE06: the majority spin has a gap of 4.04 eV, with the Fermi level about 2.3 eV above the gap's lower edge.", "In r²SCAN+rVV10 it is a half-metal too.", "The remaining notes are on the crystal's structure and ground state.", "The crystal's relaxation moved far from the starting structure.", "The crystal's relaxation began in space group C2/m with 9 atoms in the primitive cell, and ended within 0.03 Å of the higher symmetry of space group R-3m.", "The crystal's strongest bonds, judged by their lengths, formed chains before its relaxation, and now form a three-dimensional network.", "Learned potentials relaxed some other structures of this formula and put them higher, and DFT didn't calculate them, so one may still be lower.", "The crystal's O₂ or O₃ groups have unpaired electrons, which r²SCAN+rVV10 spreads into a band. The superoxides of K, Rb and Cs are really insulators (Kováčik et al., 2012, arXiv:1206.1423), and this crystal may well be one too."]}, "run_times": {"this_property": ["HSE06 single point with band energies (9 atoms, 150 k-points, bands at 6 k-points, spin-polarised): 37 s on 16 vCPUs (AMD EPYC)."]}}